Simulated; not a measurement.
{"formula": "Ti3B2", "space_group": "P4/mbm", "property": "shifts of the vibrations at Γ with pressure", "method": {"name": "harmonic modes at Γ, from force constants by displacements in r²SCAN, in cells with 2% less and more volume, with the shape and atoms relaxed, in the same magnetic order", "program": "The DFT code, with our own scripts for the modes and their slopes", "known_error": "In our only test on a metal, Sb, the slope was nearly twice the measured one, while in 14 insulators without moments, half of 62 measured slopes, all under 10 cm⁻¹ per GPa, were met within 0.4."}, "notes": ["A Grüneisen parameter is −d ln ν/d ln V, and a slope is that times the frequency over the bulk modulus, both at zero pressure and 0 K.", "In our tests on 20 non-magnetic metals in r²SCAN, 1.5 times the k-points along each axis changed the highest line's Grüneisen parameter by 3% or less in 18, and by 10 and 14% in the other two.", "In our tests, two codes' Grüneisen parameters differed by up to 0.15 for lines above 170 cm⁻¹, and mostly by up to 0.4 for those from 90 to 150, and none under 90 was compared.", "The k-points can move a metal's low modes far: in our tests a denser mesh raised one by half in one metal, and made a large imaginary one real in another.", "The remaining notes are on the crystal's structure and ground state.", "r²SCAN can give a metal moments that are too large, or that the real one lacks, and can choose the wrong order."], "caution": "Some of these results are doubtful; see the notes after them.", "values": {"highest_mode_slope_cm-1_per_GPa": 3.9, "highest_mode_gruneisen_parameter": 0.95, "least_gruneisen_parameter_of_modes_from_50_cm-1": 0.47, "modes": [{"frequency_cm-1": 200, "symmetry": "Eu", "allowed_in": "infrared", "gruneisen_parameter": 1.09, "slope_cm-1_per_GPa": 1.2, "kinetic_energy_and_motion": "Ti 96%"}, {"frequency_cm-1": 204, "symmetry": "B1g", "allowed_in": "Raman", "gruneisen_parameter": 0.69, "slope_cm-1_per_GPa": 0.8, "kinetic_energy_and_motion": "Ti 98%"}, {"frequency_cm-1": 228, "symmetry": "B1u", "allowed_in": "neither Raman nor infrared", "gruneisen_parameter": 1.81, "slope_cm-1_per_GPa": 2.3, "kinetic_energy_and_motion": "Ti 90%"}, {"frequency_cm-1": 231, "symmetry": "A1u", "allowed_in": "neither Raman nor infrared", "gruneisen_parameter": 0.47, "slope_cm-1_per_GPa": 0.6, "kinetic_energy_and_motion": "Ti 100%"}, {"frequency_cm-1": 235, "symmetry": "Eg", "allowed_in": "Raman", "gruneisen_parameter": 1.81, "slope_cm-1_per_GPa": 2.4, "kinetic_energy_and_motion": "Ti 100%"}, {"frequency_cm-1": 260, "symmetry": "Eu", "allowed_in": "infrared", "gruneisen_parameter": 0.88, "slope_cm-1_per_GPa": 1.3, "kinetic_energy_and_motion": "Ti 97%"}, {"frequency_cm-1": 268, "symmetry": "A1g", "allowed_in": "Raman", "gruneisen_parameter": 1.47, "slope_cm-1_per_GPa": 2.2, "kinetic_energy_and_motion": "Ti 99%"}, {"frequency_cm-1": 279, "symmetry": "A2u", "allowed_in": "infrared", "gruneisen_parameter": 0.68, "slope_cm-1_per_GPa": 1.1, "kinetic_energy_and_motion": "Ti 93%"}, {"frequency_cm-1": 290, "symmetry": "B2g", "allowed_in": "Raman", "gruneisen_parameter": 1.34, "slope_cm-1_per_GPa": 2.2, "kinetic_energy_and_motion": "Ti 100%"}, {"frequency_cm-1": 294, "symmetry": "A2g", "allowed_in": "neither Raman nor infrared", "gruneisen_parameter": 0.83, "slope_cm-1_per_GPa": 1.4, "kinetic_energy_and_motion": "Ti 97%"}, {"frequency_cm-1": 305, "symmetry": "Eu", "allowed_in": "infrared", "gruneisen_parameter": 1.32, "slope_cm-1_per_GPa": 2.3, "kinetic_energy_and_motion": "Ti 100%"}, {"frequency_cm-1": 403, "symmetry": "A2u", "allowed_in": "infrared", "gruneisen_parameter": 1.89, "slope_cm-1_per_GPa": 4.3, "kinetic_energy_and_motion": "B 80%, Ti 20%; shifts B₂ groups"}, {"frequency_cm-1": 429, "symmetry": "B1u", "allowed_in": "neither Raman nor infrared", "gruneisen_parameter": 1.54, "slope_cm-1_per_GPa": 3.7, "kinetic_energy_and_motion": "B 90%; shifts B₂ groups"}, {"frequency_cm-1": 444, "symmetry": "Eu", "allowed_in": "infrared", "gruneisen_parameter": 1.66, "slope_cm-1_per_GPa": 4.2, "kinetic_energy_and_motion": "B 88%; shifts B₂ groups"}, {"frequency_cm-1": 469, "symmetry": "Eg", "allowed_in": "Raman", "gruneisen_parameter": 1.37, "slope_cm-1_per_GPa": 3.6, "kinetic_energy_and_motion": "B 100%; turns B₂ groups"}, {"frequency_cm-1": 479, "symmetry": "A2g", "allowed_in": "neither Raman nor infrared", "gruneisen_parameter": 1.55, "slope_cm-1_per_GPa": 4.2, "kinetic_energy_and_motion": "B 97%; turns B₂ groups"}, {"frequency_cm-1": 490, "symmetry": "B1g", "allowed_in": "Raman", "gruneisen_parameter": 1.37, "slope_cm-1_per_GPa": 3.8, "kinetic_energy_and_motion": "B 98%; turns B₂ groups"}, {"frequency_cm-1": 500, "symmetry": "Eu", "allowed_in": "infrared", "gruneisen_parameter": 1.52, "slope_cm-1_per_GPa": 4.3, "kinetic_energy_and_motion": "B 92%; shifts B₂ groups"}, {"frequency_cm-1": 702, "symmetry": "A1g", "allowed_in": "Raman", "gruneisen_parameter": 1.0, "slope_cm-1_per_GPa": 4.0, "kinetic_energy_and_motion": "B 99%; stretches B–B"}, {"frequency_cm-1": 733, "symmetry": "B2g", "allowed_in": "Raman", "gruneisen_parameter": 0.95, "slope_cm-1_per_GPa": 3.9, "kinetic_energy_and_motion": "B 100%; stretches B–B"}], "bulk_modulus_GPa": 177, "percent_change_of_axes_for_1_percent_of_volume": {"a": 0.3, "c": 0.4}}, "structure": {"cell": {"a": 6.048, "c": 3.235}, "sites": [["Ti", "2a", 0, 0, 0], ["Ti", "4h", 0.1791, 0.6791, 0.5], ["B", "4g", 0.3968, 0.8968, 0]], "relaxed_in": "r²SCAN", "starting_structure": "a calculated one from the Open Quantum Materials Database"}, "ground_state": {"method": "r²SCAN", "program": "dft", "energy_above_hull_meV_per_atom": 77, "magnetic_order": "antiferromagnetic"}, "notes_on_the_results": {"notes": ["If it's really a metal, free electrons largely hide the infrared lines.", "A separate calculation of its harmonic spectrum, by frozen waves, found no imaginary mode at its own wavevectors."]}, "run_times": {"this_property": ["r²SCAN relaxation in a fixed cell, 5 runs (20 atoms, 360 k-points, spin-polarised): from 18 s (1 step) to 48 s (4 steps) on 16 vCPUs (AMD EPYC), summing to 2.7 min.", "r²SCAN finite-difference Γ-point phonons with their ground state, 3 runs (20 atoms, 360 k-points, spin-polarised): 15 to 23 min each on 16 vCPUs (Intel Xeon), summing to 55 min.", "Together these used 15 vCPU-hours."]}}